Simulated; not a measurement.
{"formula": "KCuCl3", "space_group": "P2_1/c", "property": "lattice thermal conductivity", "of": {"temperature_K": 300}, "method": {"name": "the phonons' Boltzmann equation with three-phonon, four-phonon and isotope scattering but none by spins, and wave-like tunnelling between branches, on forces from r²SCAN+rVV10", "program": "The DFT code, phono3py 4.13 and FourPhonon 1.3, with our own scripts for the force constants", "known_error": "In our test of r²SCAN near 300 K on 7 crystals with such strongly damped phonons, it was typically a factor of 1.4 from the measured value, and mostly too low. None of those was a metal or a magnet, or held hydrogen."}, "notes": ["The crystal is taken as perfectly ordered, and any mixing of its elements on one kind of site, as in a solid solution, would usually lower the conductivity, and greatly if their masses differ widely.", "The conductivity is a mean over directions, for the perfect lattice as it is at 0 K, whether or not that survives to this temperature.", "The force constants were fitted to the forces in 70 randomly displaced supercells, with Born charges found by perturbation theory with PBEsol+U, on the crystal as relaxed in that, with a U of 7 eV on Cu.", "The forces are those of the antiferromagnetic state that was calculated, at 0 K. Heat that the spins carry is left out, and so is their scattering of phonons. That scattering would lower the lattice's part, above all where the spins are disordered. In our test at 300 K, MnF₂, MnO and MnTe, and NiO and Fe₂O₃ with a U, came out at 0.7 to 1.4 times their measured conductivities, but Cr₂O₃ at 3.4 times.", "The strongest bonds set the cubic forces' share, which says little of a loosely held atom.", "The carriers' medians are weighted by the heat that each mode carries, and that of the free path needn't be the product of the other two. These medians follow whichever modes still carry the heat, so more scattering can raise them.", "Branches are counted from the lowest at each wavevector.", "The phonons' mesh has 325 wavevectors, and a listed mode's share of the heat is that of all its equivalent wavevectors together. The modes nearest Γ also stand for the longer waves that the mesh misses, so their shares, and those of the lowest frequencies, depend on the mesh. The four-phonon rates are sampled at random, so the lifetime and share of a mode that is scattered mostly that way can be far off.", "Tunnelling between branches is in the conductivity, and is left out of the shares of the heat and of the medians.", "An element's sites are numbered in the order in which the structure lists them.", "The heat capacity and the diffusivity too are the vibrations' alone.", "Wavevectors q are in the reciprocal axes of the conventional cell.", "The remaining notes are on the crystal's structure and ground state.", "Without a U, the gap in r²SCAN+rVV10 of a compound with moments on an open d shell can be several times too narrow.", "r²SCAN+rVV10 can choose the wrong magnetic order, or give one to a crystal that really has none."], "caution": "Some of these results are doubtful; see the notes after them.", "structure": {"cell": {"a": 3.902, "b": 12.196, "c": 10.529, "beta": 76.25}, "sites": [["K", "4e", 0.4972, 0.1647, -0.0064], ["Cu", "4e", 0.222, 0.0508, 0.6361], ["Cl", "4e", -0.1476, 0.1962, 0.6767], ["Cl", "4e", 0.1, 0.4984, 0.3459], ["Cl", "4e", 0.3613, 0.0878, 0.4164]], "relaxed_in": "r²SCAN+rVV10", "starting_structure": "a calculated one from the Materials Project"}, "values": {"conductivity_W_per_m_K": 0.64, "conductivity_by_axis_W_per_m_K": {"a": 0.58, "b": 0.56, "c": 0.76}, "principal_conductivities_W_per_m_K": [0.56, 0.57, 0.81], "isotopically_pure_conductivity_W_per_m_K": 0.65, "conductivity_in_100_nm_grains_W_per_m_K": 0.59, "conductivity_by_axis_within_one_100_nm_grain_W_per_m_K": {"a": 0.54, "b": 0.51, "c": 0.7}, "frequency_below_which_heat_is_carried_in_100_nm_grains_cm-1": {"50%": 34, "90%": 133}, "percent_of_heat_by_the_lowest_three_branches_in_100_nm_grains": 56, "lattice_thermal_diffusivity_mm2_per_s": 0.4, "isochoric_heat_capacity_MJ_per_m3_K": 1.61, "heat_carriers": {"median_free_path_nm": 7.1, "median_speed_km_per_s": 1.7, "median_lifetime_ps": 4.1, "percent_of_heat_capacity_that_carries_half_the_heat": 0.76}, "frequency_below_which_heat_is_carried_cm-1": {"50%": 30, "90%": 125}, "percent_of_heat_by_frequency_cm-1": {"0 to 20": 25, "20 to 40": 37, "40 to 60": 12, "60 to 80": 6, "80 to 100": 4, "100 to 120": 4, "120 to 140": 3, "140 to 160": 3, "over 160": 4}, "percent_of_heat_by_branch": {"1": 19, "2": 24, "3": 18, "4": 5, "5": 4, "6": 2, "7 to 60": 29}, "modes_that_carry_the_most_heat": [{"branch": 3, "at": "q = (0, 0, 1/5)", "equivalent_wavevectors": 2, "frequency_cm-1": 30, "speed_km_per_s": 4.3, "lifetime_ps": 8.0, "percent_of_heat": 3.6}, {"branch": 3, "at": "q = (0, 1/5, 0)", "equivalent_wavevectors": 2, "frequency_cm-1": 20, "speed_km_per_s": 3.5, "lifetime_ps": 14, "percent_of_heat": 3.6}, {"branch": 1, "at": "q = (1/13, 1/5, 0)", "equivalent_wavevectors": 4, "frequency_cm-1": 17, "speed_km_per_s": 1.9, "lifetime_ps": 20, "percent_of_heat": 3.0}, {"branch": 3, "at": "q = (1/13, 0, 0)", "equivalent_wavevectors": 2, "frequency_cm-1": 22, "speed_km_per_s": 3.1, "lifetime_ps": 9.9, "percent_of_heat": 2.5}, {"branch": 2, "at": "q = (1/13, 0, 1/5)", "equivalent_wavevectors": 2, "frequency_cm-1": 18, "speed_km_per_s": 2.1, "lifetime_ps": 22, "percent_of_heat": 2.4}, {"branch": 2, "at": "q = (1/13, 0, 0)", "equivalent_wavevectors": 2, "frequency_cm-1": 14, "speed_km_per_s": 2.3, "lifetime_ps": 17, "percent_of_heat": 2.3}, {"branch": 2, "at": "q = (0, 1/5, 1/5)", "equivalent_wavevectors": 4, "frequency_cm-1": 20, "speed_km_per_s": 2.3, "lifetime_ps": 11, "percent_of_heat": 2.2}, {"branch": 3, "at": "q = (1/13, 0, 1/5)", "equivalent_wavevectors": 2, "frequency_cm-1": 26, "speed_km_per_s": 3.2, "lifetime_ps": 7.3, "percent_of_heat": 1.9}], "heat_capacity_weighted_anharmonic_linewidth_percent_of_frequency": 6.8, "cubic_forces_at_classical_thermal_displacements_percent_of_harmonic": 24, "four_phonon_percent_of_heat_carrying_phonons_scattering": 18, "tunnelling_percent_of_conductivity": 37}, "ground_state": {"method": "r²SCAN+rVV10", "program": "dft", "energy_above_hull_meV_per_atom": 22, "magnetic_order": "antiferromagnetic"}, "notes_on_the_results": {"notes": ["The direction of the lowest principal value lies along b.", "The conductivity would be 15% higher without four-phonon scattering, and unchanged in the relaxation-time approximation.", "Our own correction for the longest sound waves, which phono3py's mesh samples poorly, gives 10% of the conductivity.", "The grains' walls are taken to scatter every phonon. The conductivity in grains includes 0.24 W/(m K) of tunnelling, which was calculated again with the walls' scattering added to the modes' widths. The values by axis within one grain include tunnelling.", "Tunnelling isn't calculated again for the mean values without four-phonon scattering and with one isotope of each element, but is held at 0.24 W/(m K).", "By the fitted force constants, the lowest optical mode at Γ is 35 cm⁻¹, moving the atoms mostly along a, with 48% of its kinetic energy on Cl (21% on Cl3 and 18% on Cl2), 41% on Cu and 11% on K; and the lowest mode of the waves that double the cell, at q = (0, 1/2, 0), is 22 cm⁻¹, moving the atoms mostly along a, with 50% of its kinetic energy on Cl (18% on Cl3 and 17% on Cl2), 33% on Cu and 17% on K. Under 40 cm⁻¹ the fit can be off by tens of cm⁻¹, and can hide a weak instability. A mode can be low because its atoms are heavy, so these shares needn't show which atom is held most loosely.", "At 300 K its phonons are strongly damped. Heat then also shifts their frequencies, which is left out, and can change the value by a third or more.", "A separate calculation of its harmonic spectrum, by frozen waves, found no imaginary mode at its own wavevectors.", "The remaining notes are on the crystal's structure and ground state.", "The crystal's relaxation moved far from the starting structure.", "The crystal lies 22 meV per atom above another structure of this formula, a measured one (COD 1528208) in space group P2_1/c too but with its atoms arranged differently."]}, "run_times": {"this_property": ["Drawing of randomly displaced supercells: 1 s on 4 vCPUs (AMD EPYC).", "r²SCAN+rVV10 single point, 74 runs (spin-polarised): from 25 s (60 atoms, 2×2×2 k-mesh) to 3.8 min (100 atoms, 2×2×2 k-mesh) on 16 vCPUs, summing to 64 min.", "PBEsol+U single point, 4 runs (20 atoms, spin-polarised): from 11 s (12 k-points, light settings) to 31 s (20 k-points) on 4 vCPUs (AMD EPYC), summing to 86 s.", "PBEsol+U single point (20 atoms, 80 k-points, spin-polarised): 64 s on 16 vCPUs (Intel Xeon).", "PBEsol+U search for the lowest filling of the orbitals, 2 runs (20 atoms, 6 k-points, spin-polarised, light settings): 13 to 23 s each on 4 vCPUs (AMD EPYC).", "PBEsol+U relaxation (20 atoms, 20 k-points, spin-polarised, 5 steps): 23 s on 16 vCPUs (AMD EPYC).", "PBEsol+U single point with band energies, 3 runs (20 atoms, 80 k-points, spin-polarised): from 25 s (bands at 10 k-points) to 47 s (bands at 72 k-points) on 16 vCPUs (AMD EPYC), summing to 1.7 min.", "PBEsol+U DFPT permittivity and Born charges with their ground state (20 atoms, 48 k-points, further k-points of its own for the field's response, spin-polarised): 4.2 min on 16 vCPUs (AMD EPYC).", "phono3py and FourPhonon, phonon Boltzmann transport with three-phonon scattering and randomly sampled four-phonon processes, after a fit of force constants to given forces (20 atoms, 325 three-phonon q-points): 6.6 min on 16 vCPUs (Intel Xeon).", "Together these used 21 vCPU-hours."]}}